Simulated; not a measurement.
{"material": "amorphous SiO₂/largely crystalline HfO₂ with an oxide layer of Sn", "family": "dipole layers between amorphous silica and largely crystalline hafnia", "design": {"dopant": "Sn", "codopant": null, "share": 50}, "added_cations_1e14_per_cm2": {"Sn": 7.26}, "method": "Learned potentials made this structure. NEP89 quenched the two films, and PET-MAD relaxed them, and then, with every mass set to 25 u, melted the middle of the stack at 5000 K, held it at 3200 K for 4.5 ps, cooled it to 1400 K in 9 ps and then to 100 K, and relaxed it. r²SCAN at 500 eV (PAW, Γ point, dipole correction) then relaxed it for up to 12 steps, towards 0.12 eV/Å. Atoms tagged 0 stayed where the potentials put them, and those tagged 2 moved as one body. The undoped stacks' and crystalline oxides' values were calculated beforehand in the DFT code, with the same PAW files. A threshold shift is the vacuum step of a blank, which is the same stack with a layer of HfO₂, less this stack's.", "check_against_measurements": "This method missed its check: for six elements, differences between mean shifts were 0.32 V off, where 0.25 was allowed and predicting no change gives 0.44. That supports a large change's direction, and not its size. The other quantities are unchecked. No measured shift was compared for Sn.", "limits": "There is no silicon channel, gate metal or fixed charge, and the layer was put at the interface by hand. The potentials have no explicit long-range electrostatics. PET-MAD's energies favour large dipoles more than r²SCAN's do, so it probably exaggerates differences between layers. The slab's free faces can set its gap. The melt's height is fixed by an assumed volume for each oxide, which the added thickness mostly repeats.", "note": "This is one small glass. Its step scatters from glass to glass by 0.6 to 1.2 V, depending on the layer, so only the mean of many is a prediction. A state's shares are as the DFT code divides it among the atoms, and another division would give other shares.", "zero_of_the_shifts": "The blank only adds HfO₂ to HfO₂, which should shift nothing, yet its vacuum step lies 0.26 ± 0.05 V from that of the stack with no layer, for an unknown cause. So the zero of these shifts is unsure by about that much, and those from the blank were mostly more negative than the measured ones. This layer's mean shift is negative from the blank and positive from the stack with no layer, so the calculation doesn't show which way it moves a threshold.", "threshold_shift_of_all_cells_V": {"mean": -0.005, "standard_error": 0.066, "cells": 121, "mean_from_the_stack_with_no_layer": 0.246}, "r2SCAN": {"vacuum_step_hafnia_less_silica_eV": -0.698, "slab_gap_eV": 0.952, "highest_filled_state_shares": {"O": 0.96, "Si": 0.0, "Hf": 0.02, "Sn": 0.03}, "lowest_empty_state_shares": {"O": 0.49, "Si": 0.03, "Hf": 0.0, "Sn": 0.48}, "threshold_shift_V": -0.847, "largest_force_left_eV_per_angstrom": 1.056, "dopants": {"Sn": {"effective_coordination_number": 4.65, "oxygen_bond_angstrom": 2.021, "share_of_its_oxygens_on_Si": 0.42, "share_of_its_oxygens_on_Hf": 0.42}}, "Si_O_Si_bridges": 43, "oxygens_on_one_Si": 11, "O_O_bonds": 0}, "structure_from_the_learned_potentials": {"cell_angstrom": [10.5, 10.5, 29.0], "elements": "O Si Si Si O O O Si O O O O O O O Si O O Si Si O O Si O O Si O O Si O Si O Si O Si O O O Si O O O O O Si Si O O O Si O O O O Si O O Si O O O O O Si O Si O Si Si Si O O O O O Hf O Hf O O Hf Hf Hf Hf Hf O O O Hf O O O O Hf O Hf O O O O O O O O O O O O O Hf O Hf Hf O Hf Hf O O O O Hf Hf O O O Hf O O Hf O Hf Hf Hf O O O Hf O O O O Hf O O Sn O O O O O O O O Sn O O Sn Sn O Sn Sn O O Sn O Sn O O", "tags": "111010100110101011000100100011101000011111101111011010101000010100111010111121111111212121222221221212221222122122211111211122211122221122122121111111111111111111111111", "positions_angstrom": [[1.53, 7.934, 16.889], [6.625, 9.164, 10.446], [1.945, 8.414, 11.64], [6.634, 8.382, 7.377], [4.201, 0.809, 13.469], [3.826, 2.789, 8.692], [7.543, 7.988, 11.145], [9.465, 2.589, 8.145], [0.504, 2.255, 7.681], [9.645, 6.628, 10.828], [1.151, 8.189, 10.23], [0.215, 10.23, 7.638], [5.485, 7.346, 13.039], [9.564, 5.928, 5.957], [6.883, 0.176, 10.882], [0.152, 10.073, 6.003], [0.713, 3.264, 11.015], [2.853, 3.353, 14.849], [8.408, 1.641, 5.708], [4.251, 2.934, 7.152], [5.741, 6.997, 7.379], [2.605, 9.882, 11.66], [5.97, 5.375, 7.3], [7.142, 5.053, 6.236], [5.146, 6.108, 10.664], [5.689, 0.572, 5.97], [8.088, 7.968, 6.834], [10.138, 7.206, 8.268], [10.488, 1.887, 10.705], [1.276, 5.342, 12.404], [6.177, 4.915, 10.348], [8.391, 1.663, 7.343], [3.996, 3.026, 10.299], [6.766, 9.087, 8.819], [2.854, 0.858, 6.016], [1.548, 0.157, 5.343], [4.211, 0.313, 5.3], [1.039, 0.931, 9.863], [0.267, 6.917, 9.726], [8.632, 6.513, 13.245], [5.517, 3.464, 10.705], [10.15, 0.184, 14.61], [3.08, 4.243, 10.778], [4.683, 4.481, 6.853], [0.145, 1.313, 13.581], [4.738, 7.364, 11.6], [4.904, 8.886, 15.137], [9.26, 2.234, 9.703], [3.076, 2.492, 6.09], [8.646, 6.853, 14.895], [1.161, 5.565, 9.715], [6.43, 4.784, 8.735], [7.501, 5.261, 11.203], [9.149, 4.119, 7.748], [8.279, 6.637, 11.66], [2.651, 0.53, 7.626], [5.098, 8.723, 10.796], [9.586, 7.378, 6.734], [9.504, 0.503, 5.309], [8.792, 3.213, 5.309], [6.974, 1.133, 5.119], [3.557, 1.696, 11.101], [6.045, 9.573, 6.464], [3.061, 0.76, 12.322], [5.433, 1.809, 7.006], [8.686, 4.574, 6.254], [10.019, 1.147, 12.064], [6.082, 8.437, 14.14], [1.542, 4.652, 11.017], [1.196, 0.878, 8.26], [10.183, 5.391, 14.908], [10.424, 8.464, 5.837], [8.295, 2.599, 20.181], [1.259, 5.102, 19.983], [1.64, 2.63, 20.123], [8.325, 6.611, 18.544], [10.18, 1.273, 22.066], [3.188, 4.246, 19.765], [3.089, 6.023, 18.724], [8.318, 5.192, 20.069], [4.99, 1.506, 18.274], [10.073, 4.061, 19.798], [10.19, 9.151, 19.679], [6.716, 9.406, 19.704], [6.68, 5.052, 23.454], [5.524, 4.069, 15.49], [4.932, 9.004, 23.819], [3.16, 0.614, 18.401], [4.932, 7.636, 22.348], [6.738, 0.32, 18.137], [3.176, 3.802, 21.868], [6.68, 6.52, 22.06], [10.184, 3.802, 21.871], [10.18, 5.051, 23.457], [3.178, 1.273, 22.063], [8.4, 1.486, 18.412], [4.927, 3.755, 23.819], [1.433, 9.001, 23.82], [5.006, 0.01, 19.925], [10.179, 6.521, 22.064], [4.916, 8.002, 20.271], [1.432, 3.754, 23.831], [1.429, 0.944, 23.881], [8.43, 0.947, 23.88], [1.8, 1.235, 13.306], [8.426, 6.199, 23.878], [6.687, 3.8, 21.871], [4.931, 0.945, 23.873], [4.996, 5.274, 20.115], [4.931, 2.386, 22.347], [6.688, 9.049, 21.865], [1.326, 1.368, 18.511], [1.429, 7.636, 22.346], [1.429, 6.198, 23.878], [8.431, 7.638, 22.346], [1.138, 6.463, 18.33], [4.959, 2.684, 20.186], [4.503, 6.379, 16.624], [1.321, 10.356, 19.891], [1.374, 7.842, 20.054], [10.18, 10.298, 23.451], [3.286, 9.452, 19.7], [1.4, 1.93, 16.501], [6.771, 2.834, 18.096], [3.182, 6.522, 22.064], [6.682, 10.301, 23.45], [10.182, 9.05, 21.864], [8.572, 10.458, 19.798], [6.578, 4.033, 19.811], [8.442, 7.9, 20.248], [1.429, 2.389, 22.355], [8.432, 2.39, 22.353], [3.179, 10.297, 23.45], [8.435, 3.756, 23.83], [7.292, 7.768, 14.961], [10.167, 2.561, 18.478], [3.179, 5.05, 23.455], [6.684, 1.272, 22.06], [9.951, 7.861, 15.13], [4.932, 6.198, 23.881], [8.434, 9.004, 23.821], [4.991, 6.756, 18.598], [3.179, 9.049, 21.863], [9.938, 5.31, 18.191], [0.265, 3.638, 15.857], [8.194, 5.984, 16.264], [8.804, 3.062, 16.448], [9.916, 7.835, 18.176], [3.879, 8.508, 18.026], [6.611, 5.358, 18.158], [10.262, 10.467, 17.737], [2.745, 6.542, 14.814], [3.139, 7.326, 11.737], [6.539, 1.059, 12.721], [2.333, 9.942, 15.558], [1.625, 4.85, 16.873], [7.171, 4.226, 16.456], [3.635, 4.605, 16.16], [10.375, 2.787, 14.11], [0.37, 9.453, 16.01], [3.391, 8.087, 16.036], [6.711, 9.711, 13.416], [6.733, 7.945, 18.325], [3.1, 1.371, 15.229], [3.83, 3.457, 17.98], [0.987, 6.509, 13.931], [0.992, 8.222, 12.926], [4.684, 1.333, 16.357]]}, "structure_after_r2SCAN": {"cell_angstrom": [10.5, 10.5, 29.0], "elements": "O Si Si Si O O O Si O O O O O O O Si O O Si Si O O Si O O Si O O Si O Si O Si O Si O O O Si O O O O O Si Si O O O Si O O O O Si O O Si O O O O O Si O Si O Si Si Si O O O O O Hf O Hf O O Hf Hf Hf Hf Hf O O O Hf O O O O Hf O Hf O O O O O O O O O O O O O Hf O Hf Hf O Hf Hf O O O O Hf Hf O O O Hf O O Hf O Hf Hf Hf O O O Hf O O O O Hf O O Sn O O O O O O O O Sn O O Sn Sn O Sn Sn O O Sn O Sn O O", "tags": "111010100110101011000100100011101000011111101111011010101000010100111010111121111111212121222221221212221222122122211111211122211122221122122121111111111111111111111111", "positions_angstrom": [[1.574, 7.78, 16.749], [6.804, 9.082, 10.404], [2.029, 8.34, 11.556], [6.634, 8.382, 7.377], [4.263, 0.556, 13.204], [3.826, 2.789, 8.692], [7.704, 7.944, 11.073], [9.465, 2.589, 8.145], [0.504, 2.255, 7.681], [9.758, 6.595, 10.792], [1.368, 7.978, 10.118], [0.215, 10.23, 7.638], [5.727, 7.203, 13.092], [9.564, 5.928, 5.957], [7.019, 0.155, 10.879], [0.152, 10.073, 6.003], [0.788, 3.176, 11.076], [3.04, 3.134, 14.648], [8.408, 1.641, 5.708], [4.251, 2.934, 7.152], [5.741, 6.997, 7.379], [2.64, 9.835, 11.427], [5.97, 5.375, 7.3], [7.142, 5.053, 6.236], [5.274, 6.19, 10.653], [5.689, 0.572, 5.97], [8.088, 7.968, 6.834], [10.138, 7.206, 8.268], [10.489, 1.854, 10.71], [1.296, 5.405, 12.285], [6.227, 4.914, 10.335], [8.391, 1.663, 7.343], [4.023, 3.059, 10.276], [6.766, 9.087, 8.819], [2.854, 0.858, 6.016], [1.548, 0.157, 5.343], [4.211, 0.313, 5.3], [1.036, 0.906, 9.862], [0.354, 6.8, 9.649], [8.626, 6.451, 13.185], [5.542, 3.481, 10.724], [10.228, 0.072, 14.538], [3.116, 4.258, 10.786], [4.683, 4.481, 6.853], [0.194, 1.234, 13.548], [4.89, 7.332, 11.722], [4.98, 8.75, 15.064], [9.272, 2.252, 9.714], [3.076, 2.492, 6.09], [8.817, 6.59, 14.849], [1.126, 5.379, 9.606], [6.43, 4.784, 8.735], [7.586, 5.221, 11.129], [9.149, 4.119, 7.748], [8.402, 6.553, 11.612], [2.651, 0.53, 7.626], [5.33, 8.827, 11.106], [9.586, 7.378, 6.734], [9.504, 0.503, 5.309], [8.792, 3.213, 5.309], [6.974, 1.133, 5.119], [3.63, 1.682, 11.03], [6.045, 9.573, 6.464], [2.993, 0.708, 12.139], [5.433, 1.809, 7.006], [8.686, 4.574, 6.254], [10.019, 1.093, 12.05], [6.258, 8.2, 14.305], [1.549, 4.587, 10.975], [1.196, 0.878, 8.26], [10.161, 5.322, 14.769], [10.424, 8.464, 5.837], [8.31, 2.387, 20.01], [1.284, 4.9, 19.792], [1.641, 2.44, 19.969], [8.36, 6.396, 18.397], [10.204, 1.055, 21.903], [3.23, 4.043, 19.616], [3.131, 5.796, 18.527], [8.365, 4.976, 19.879], [5.021, 1.262, 18.148], [10.103, 3.837, 19.644], [10.209, 8.922, 19.555], [6.733, 9.179, 19.561], [6.704, 4.834, 23.291], [5.589, 3.922, 15.268], [4.955, 8.786, 23.656], [3.154, 0.404, 18.211], [4.955, 7.418, 22.185], [6.752, 0.094, 17.992], [3.199, 3.584, 21.705], [6.703, 6.302, 21.897], [10.207, 3.583, 21.708], [10.203, 4.833, 23.294], [3.201, 1.054, 21.9], [8.408, 1.257, 18.284], [4.95, 3.537, 23.656], [1.456, 8.783, 23.657], [5.012, -0.194, 19.76], [10.202, 6.302, 21.901], [4.939, 7.799, 20.098], [1.455, 3.536, 23.668], [1.452, 0.726, 23.718], [8.453, 0.729, 23.717], [1.859, 1.099, 13.231], [8.45, 5.981, 23.715], [6.71, 3.582, 21.708], [4.954, 0.727, 23.71], [5.019, 5.069, 19.96], [4.954, 2.168, 22.184], [6.711, 8.831, 21.702], [1.331, 1.153, 18.439], [1.453, 7.418, 22.182], [1.452, 5.979, 23.715], [8.454, 7.42, 22.183], [1.176, 6.258, 18.18], [4.967, 2.479, 19.995], [4.558, 6.21, 16.437], [1.334, 10.156, 19.789], [1.431, 7.638, 19.86], [10.203, 10.08, 23.288], [3.292, 9.242, 19.573], [1.389, 1.822, 16.433], [6.771, 2.611, 17.933], [3.205, 6.303, 21.901], [6.706, 10.083, 23.287], [10.206, 8.832, 21.701], [8.602, 10.241, 19.636], [6.601, 3.814, 19.674], [8.467, 7.689, 20.077], [1.453, 2.17, 22.192], [8.455, 2.172, 22.19], [3.202, 10.079, 23.287], [8.458, 3.537, 23.666], [7.492, 7.616, 15.087], [10.169, 2.354, 18.291], [3.202, 4.832, 23.292], [6.707, 1.054, 21.897], [10.053, 7.728, 14.996], [4.955, 5.98, 23.718], [8.457, 8.786, 23.658], [5.028, 6.547, 18.458], [3.203, 8.831, 21.7], [9.997, 5.04, 17.957], [0.165, 3.556, 15.872], [8.229, 5.71, 16.153], [8.768, 2.858, 16.259], [9.956, 7.59, 18.034], [3.939, 8.32, 17.88], [6.618, 5.134, 18.008], [10.304, 10.246, 17.608], [2.81, 6.508, 14.614], [3.311, 7.381, 11.832], [6.064, 0.219, 12.563], [2.379, 9.805, 15.426], [1.677, 4.72, 16.605], [7.146, 4.002, 16.359], [3.709, 4.416, 16.001], [10.516, 2.719, 14.074], [0.426, 9.306, 15.912], [3.435, 7.932, 15.944], [7.022, 9.531, 13.649], [6.771, 7.714, 18.177], [3.017, 1.266, 15.365], [3.849, 3.25, 17.79], [1.018, 6.506, 13.861], [1.04, 8.207, 12.801], [4.763, 1.09, 16.176]]}, "run_times": ["melt and quench of 2 cells with the learned potential PET-MAD, 64 runs (168 atoms): 2,210 to 6,397 s each on 4 vCPUs (AMD EPYC, Intel Xeon).", "r²SCAN relaxation, 126 runs (168 atoms): 108 to 1,826 s each on 16 vCPUs (AMD EPYC, Intel Xeon).", "HSE06 single point, 4 runs (168 atoms): 455 to 894 s each on 16 vCPUs (AMD EPYC, Intel Xeon)."]}